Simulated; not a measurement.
{"material": "amorphous Sm₀.₈Sc₀.₂O₁.₅ on 4H-SiC", "family": "amorphous insulators on GaN and silicon carbide", "design": {"channel": "4H-SiC", "host": "Sm", "guest": "Sc", "share": 0.2, "nitrogen": 0}, "what": "one cell of amorphous Sm₀.₈Sc₀.₂O₁.₅", "formula": "Sc8Sm32O60", "method": "Quenched from the melt with the learned potential PET-MAD, which also gave the vibrations, and relaxed with its cell in r²SCAN (our DFT code). The gap with vibrations is from one snapshot, so its difference from the gap at rest is noisy. A gap is at Γ. It passes over one filled level for every 20 anions, and up to as many empty ones that are spread over fewer than ten atoms. The optical permittivity is from r²SCAN in VASP.", "check_against_measurements": {"summary": "Barriers for holes were compared with 18 photoemission values from three groups, mostly of simple oxides on GaN. A change of insulator within one group's values was 0.63 eV off, against 1.03 eV for predicting no change, but among the metal oxides alone it was hardly better than predicting no change. Barriers for electrons failed the same check (1.6 eV off, no better than no change), and oxynitrides, the interface's own dipole and the other properties are unchecked.", "properties": {"barrier for holes": {"bar": "missed, with an error in a change of 0.63 eV, where 0.5 was allowed and predicting no change gives 1.03", "least_change_taken_as_resolved": "0.65 eV"}}, "failed": {"barrier for electrons": "an error in a change of 1.63 eV, against a bar of 0.50 and 1.60 for predicting no change"}}, "known_limit": "Against 12 measured cases on GaN and SiC, ten of this method's conduction edges were within about 0.8 eV, as often high as low. MgO's was about 3 eV too low, and that of an oxide of Al and Ti 1.5 eV too high. So a change in the barrier for electrons between insulators was no better than predicting none. Where our DFT code holds a lanthanide's 4f shell in the core, it uses pslibrary's PAW files with an added f projector. That projector was set by agreement with VASP, so a repeat in VASP isn't wholly independent.", "caveats": ["The learned potential treated Sm as Y. DFT has Sm with its 4f shell in the core, so the edges leave out any 4f levels.", "By our own rule, a cell is partly crystallised if its cations' strongest Bragg peak is over half a perfect crystal's. Glassy ones have 0.15 to 0.4 of it, and some lie between.", "The hybrid's gaps of these glasses can miss those of real films by about 2 eV either way. Silica's is 9.9 eV against a measured 8.9 (Afanas'ev and Stesmans, 2000), and MgO's barriers on GaN are 2.3 eV for holes and 0.1 for electrons, against a measured 1.2 and 2.8 (Supardan and colleagues, 2019)."], "quench_ps": 13.8, "partly_crystallised": false, "density_g_cm3": 6.319, "optical_permittivity_zz": 3.907, "gap_ev": {"r2scan": 3.871, "hse06": 4.84, "dielectric_dependent_pbe0": 5.627, "dielectric_dependent_pbe0_with_vibrations": 5.403}, "cations": {"Sc": {"anions_around": 5.5, "median_bond_angstrom": 2.081}, "Sm": {"anions_around": 6.062, "median_bond_angstrom": 2.337}}, "largest_force_left_ev_angstrom": 0.032, "structure_from_learned_potential": {"lattice_angstrom": [[11.494, 0.0, 0.0], [0.0, 11.494, 0.0], [0.0, 0.0, 11.494]], "sites_fractional": [["Sm", 0.1753, 0.4325, 0.6111], ["Sm", 0.1632, 0.8242, 0.1744], ["O", 0.6634, 0.8889, 0.96], ["Sc", 0.3766, 0.0242, 0.1815], ["Sc", 0.4783, 0.3646, 0.5774], ["O", 0.5608, 0.4408, 0.734], ["Sm", 0.7854, 0.8746, 0.4486], ["Sc", 0.9012, 0.9403, 0.2054], ["O", 0.2915, 0.9219, 0.0691], ["O", 0.5495, 0.2125, 0.6338], ["Sm", 0.5228, 0.7707, 0.8897], ["O", 0.7379, 0.502, 0.2742], ["Sm", 0.5476, 0.6238, 0.6138], ["Sm", 0.2743, 0.2811, 0.3172], ["O", 0.2932, 0.4241, 0.9909], ["O", 0.7094, 0.7112, 0.5336], ["O", 0.8755, 0.5372, 0.6415], ["Sm", 0.1032, 0.4561, 0.0076], ["O", 0.9299, 0.8104, 0.5618], ["O", 0.9822, 0.8299, 0.0732], ["Sm", 0.3748, 0.4647, 0.8113], ["Sm", 0.0217, 0.4339, 0.3023], ["Sm", 0.042, 0.9328, 0.6698], ["O", 0.0046, 0.0891, 0.2729], ["O", 0.1694, 0.6191, 0.5414], ["O", 0.1845, 0.6563, 0.0524], ["O", 0.7126, 0.0145, 0.5523], ["O", 0.7922, 0.2747, 0.6717], ["Sm", 0.2688, 0.7028, 0.6782], ["O", 0.7397, 0.5803, 0.0345], ["Sm", 0.3516, 0.8781, 0.4241], ["O", 0.9887, 0.3046, 0.9499], ["Sc", 0.8165, 0.1091, 0.6631], ["O", 0.9393, 0.607, 0.3622], ["Sc", 0.6417, 0.2805, 0.7709], ["Sm", 0.8256, 0.7062, 0.6918], ["Sm", 0.8367, 0.6414, 0.1905], ["Sm", 0.9085, 0.4059, 0.7743], ["O", 0.4302, 0.9313, 0.8412], ["Sm", 0.7973, 0.5109, 0.467], ["O", 0.3226, 0.3176, 0.6768], ["O", 0.4856, 0.9308, 0.2924], ["Sm", 0.3208, 0.5757, 0.4098], ["Sm", 0.704, 0.1501, 0.1779], ["Sm", 0.8037, 0.401, 0.074], ["Sm", 0.5822, 0.3945, 0.3091], ["O", 0.2423, 0.9765, 0.2913], ["O", 0.7443, 0.384, 0.8869], ["O", 0.9198, 0.8256, 0.8098], ["O", 0.7756, 0.0211, 0.3076], ["O", 0.9452, 0.0653, 0.779], ["O", 0.6015, 0.4741, 0.4885], ["O", 0.9632, 0.5056, 0.1334], ["O", 0.128, 0.0982, 0.968], ["O", 0.7663, 0.8093, 0.2445], ["O", 0.2086, 0.5433, 0.766], ["O", 0.4072, 0.4798, 0.2475], ["Sm", 0.6029, 0.8632, 0.1554], ["Sc", 0.1039, 0.0217, 0.4003], ["O", 0.1293, 0.326, 0.1813], ["O", 0.5052, 0.2361, 0.891], ["Sm", 0.3668, 0.5903, 0.0926], ["O", 0.1685, 0.892, 0.5229], ["O", 0.9138, 0.3615, 0.4345], ["O", 0.3657, 0.1965, 0.1718], ["O", 0.0191, 0.8656, 0.3133], ["Sm", 0.0232, 0.1837, 0.1064], ["Sm", 0.5675, 0.1138, 0.4756], ["O", 0.5532, 0.0493, 0.0989], ["O", 0.6749, 0.2267, 0.3564], ["O", 0.4145, 0.0185, 0.5288], ["O", 0.4861, 0.7394, 0.0738], ["O", 0.4959, 0.5086, 0.9695], ["O", 0.9811, 0.5526, 0.8854], ["O", 0.853, 0.0556, 0.0758], ["O", 0.4401, 0.281, 0.4254], ["O", 0.4082, 0.7257, 0.5211], ["O", 0.8668, 0.2676, 0.1965], ["Sm", 0.836, 0.9648, 0.9125], ["Sm", 0.4488, 0.3161, 0.0481], ["O", 0.2385, 0.7199, 0.3156], ["O", 0.66, 0.6724, 0.7852], ["O", 0.1836, 0.0691, 0.7349], ["O", 0.0638, 0.3163, 0.7132], ["Sm", 0.2484, 0.9672, 0.8909], ["O", 0.1902, 0.4316, 0.4046], ["Sm", 0.5558, 0.053, 0.9058], ["Sm", 0.2994, 0.1424, 0.6054], ["Sm", 0.0613, 0.7314, 0.4419], ["Sc", 0.0705, 0.181, 0.8244], ["O", 0.9533, 0.0598, 0.5252], ["O", 0.624, 0.32, 0.1284], ["O", 0.3775, 0.51, 0.5818], ["O", 0.4244, 0.6575, 0.7729], ["Sc", 0.6495, 0.5307, 0.8939], ["O", 0.1948, 0.1673, 0.4505], ["O", 0.7146, 0.0941, 0.8154], ["Sm", 0.8708, 0.1842, 0.389], ["Sm", 0.0452, 0.7216, 0.92], ["O", 0.1638, 0.8219, 0.7976]]}, "structure_after_r2scan": {"lattice_angstrom": [[11.652, -0.149, 0.049], [-0.149, 11.836, -0.098], [0.049, -0.098, 11.686]], "sites_fractional": [["Sm", 0.1704, 0.437, 0.6093], ["Sm", 0.1642, 0.8254, 0.1743], ["O", 0.6641, 0.8861, 0.9762], ["Sc", 0.3767, 0.0286, 0.1861], ["Sc", 0.4751, 0.3684, 0.5742], ["O", 0.5613, 0.4366, 0.7316], ["Sm", 0.8, 0.878, 0.4539], ["Sc", 0.9015, 0.9431, 0.2098], ["O", 0.2921, 0.9304, 0.0722], ["O", 0.5365, 0.218, 0.6289], ["Sm", 0.528, 0.7543, 0.9087], ["O", 0.7422, 0.5, 0.2637], ["Sm", 0.5515, 0.6287, 0.6121], ["Sm", 0.2699, 0.2844, 0.3173], ["O", 0.3013, 0.4267, 0.9887], ["O", 0.7221, 0.7063, 0.5359], ["O", 0.8824, 0.5266, 0.6352], ["Sm", 0.1048, 0.4534, 0.9956], ["O", 0.9382, 0.8019, 0.5668], ["O", 0.9767, 0.8237, 0.0793], ["Sm", 0.3745, 0.474, 0.8083], ["Sm", 0.0149, 0.4328, 0.2932], ["Sm", 0.0433, 0.9328, 0.672], ["O", 0.0036, 0.09, 0.2778], ["O", 0.1753, 0.6233, 0.5416], ["O", 0.1879, 0.6586, 0.0504], ["O", 0.7101, 0.0163, 0.5498], ["O", 0.7819, 0.2585, 0.6699], ["Sm", 0.2738, 0.7109, 0.6811], ["O", 0.7419, 0.5775, 0.0245], ["Sm", 0.35, 0.8819, 0.4283], ["O", 0.9838, 0.3014, 0.9479], ["Sc", 0.8095, 0.0986, 0.669], ["O", 0.9406, 0.6088, 0.3524], ["Sc", 0.6283, 0.2796, 0.764], ["Sm", 0.837, 0.6939, 0.697], ["Sm", 0.8406, 0.6485, 0.1804], ["Sm", 0.903, 0.3939, 0.7663], ["O", 0.4331, 0.9113, 0.8492], ["Sm", 0.7963, 0.5168, 0.4604], ["O", 0.3209, 0.3284, 0.6734], ["O", 0.4879, 0.9597, 0.3077], ["Sm", 0.325, 0.5773, 0.4092], ["Sm", 0.7077, 0.1522, 0.1768], ["Sm", 0.8046, 0.4013, 0.0672], ["Sm", 0.5813, 0.3921, 0.3057], ["O", 0.2414, 0.9781, 0.293], ["O", 0.7353, 0.3773, 0.8805], ["O", 0.9264, 0.8245, 0.8122], ["O", 0.7731, 0.0224, 0.3046], ["O", 0.9434, 0.0668, 0.7782], ["O", 0.5976, 0.4767, 0.4855], ["O", 0.9671, 0.5102, 0.1223], ["O", 0.126, 0.1005, 0.9635], ["O", 0.7717, 0.8127, 0.253], ["O", 0.2051, 0.5513, 0.7698], ["O", 0.405, 0.47, 0.2458], ["Sm", 0.6054, 0.8741, 0.1726], ["Sc", 0.1024, 0.0201, 0.3993], ["O", 0.1326, 0.3332, 0.1721], ["O", 0.5054, 0.2259, 0.8865], ["Sm", 0.3655, 0.5896, 0.0999], ["O", 0.168, 0.8986, 0.519], ["O", 0.9111, 0.3642, 0.4361], ["O", 0.3575, 0.1928, 0.168], ["O", 0.0155, 0.8714, 0.3176], ["Sm", 0.0254, 0.1835, 0.1075], ["Sm", 0.5637, 0.1081, 0.4702], ["O", 0.5473, 0.0512, 0.1028], ["O", 0.6744, 0.228, 0.3542], ["O", 0.4092, 0.0188, 0.542], ["O", 0.4844, 0.7446, 0.1008], ["O", 0.4985, 0.5414, 0.96], ["O", 0.9731, 0.5497, 0.8756], ["O", 0.8584, 0.0533, 0.0819], ["O", 0.4358, 0.2834, 0.4253], ["O", 0.414, 0.7285, 0.5185], ["O", 0.8727, 0.2738, 0.1997], ["Sm", 0.8395, 0.9584, 0.9172], ["Sm", 0.4442, 0.3081, 0.0457], ["O", 0.2402, 0.7214, 0.3148], ["O", 0.6651, 0.6655, 0.7871], ["O", 0.1832, 0.0737, 0.7376], ["O", 0.0668, 0.3105, 0.717], ["Sm", 0.253, 0.9702, 0.8901], ["O", 0.1853, 0.4358, 0.4027], ["Sm", 0.5559, 0.0419, 0.9087], ["Sm", 0.2966, 0.1514, 0.6051], ["Sm", 0.0652, 0.7297, 0.4391], ["Sc", 0.0683, 0.1779, 0.8242], ["O", 0.946, 0.0433, 0.524], ["O", 0.6223, 0.3186, 0.1228], ["O", 0.378, 0.5126, 0.5823], ["O", 0.4288, 0.6604, 0.7683], ["Sc", 0.6525, 0.526, 0.8866], ["O", 0.1871, 0.1678, 0.4498], ["O", 0.7158, 0.0718, 0.8134], ["Sm", 0.8692, 0.1835, 0.3991], ["Sm", 0.0469, 0.7166, 0.9206], ["O", 0.1649, 0.8256, 0.8]]}, "run_times": ["r²SCAN and HSE06 on the channel's crystal in our DFT code (8 atoms): 8 s on 16 vCPUs (Intel Xeon).", "melt, quench and vibrations of the glass with PET-MAD, 6 runs (100 atoms): 2,267 to 2,489 s each on 4 vCPUs (AMD EPYC).", "r²SCAN relaxation of the glass in our DFT code, 6 runs (100 atoms): 123 to 608 s each on 16 vCPUs (AMD EPYC, Intel Xeon).", "levels of the glass in our DFT code, once with HSE06 and twice with dielectric-dependent PBE0, 6 runs (100 atoms): 244 to 701 s each on 16 vCPUs (AMD EPYC, Intel Xeon).", "melt and quench of the insulator on the channel with PET-MAD, 10 runs (270 atoms): 1,084 to 4,039 s each on 16 vCPUs (AMD EPYC).", "r²SCAN relaxation of the stack in our DFT code, 10 runs (366 atoms): 302 to 954 s each on 16 vCPUs (AMD EPYC, Intel Xeon)."]}